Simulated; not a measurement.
{"formula": "NbBr2Cl2", "space_group": "Immm", "property": "refractive index and optical absorption", "method": {"name": "r²SCAN+rVV10 by independent particles, moved to HSE06's gap, without excitons, local fields, phonons or spin–orbit coupling", "program": "dft", "known_error": "In our tests on 54 crystals with direct gaps over 1.2 eV, it missed the refractive index measured below the gap by 3% on average, while Abbe numbers were about a quarter too high, and absorption near the edge was often only half the measured."}, "notes": ["Local fields would lower the index and the absorption most for light polarised perpendicular to its chains.", "The onsets share the error of HSE06's gap. We have no test on such crystals, and in our tests on other compounds of early transition metals HSE06 was usually wider than the measured gap, mostly an edge of absorption, by 0.4 to 1.0 eV.", "The remaining notes are on the crystal's structure and ground state.", "The gap of a halide in r²SCAN+rVV10 is typically 25 to 35% too narrow, by our tests."], "caution": "Some of these results are doubtful; see the notes after them.", "structure": {"cell": {"a": 7.076, "b": 8.091, "c": 9.304}, "sites": [["Nb", "4e", 0.2158, 0, 0], ["Br", "4i", 0, 0, 0.2216], ["Br", "4j", 0.5, 0, 0.1925], ["Cl", "8n", 0.2407, 0.2849, 0]], "relaxed_in": "r²SCAN+rVV10", "starting_structure": "a calculated one from the Open Quantum Materials Database"}, "values": {"refractive_index_at_long_wavelengths": 2.31, "electronic_permittivity": 5.33, "refractive_index_at_589_nm": 2.52, "refractive_index_at_589_nm_by_polarisation": {"along a": 2.75, "along b": 2.53, "along c": 2.27}, "birefringence_at_long_wavelengths": 0.306, "birefringence_at_589_nm": 0.476, "abbe_number": null, "onset_of_direct_absorption_at_1_per_μm_eV": 2.53, "onset_above_band_gap_eV": 0.51, "onset_of_direct_absorption_at_10_per_μm_eV": 3.39, "direct_absorption_at_589_nm_per_μm": 0.56, "efficiency_of_an_ideal_solar_cell_0.5_μm_thick_by_direct_absorption_percent": 11.6}, "ground_state": {"method": "r²SCAN+rVV10", "program": "dft", "energy_above_hull_meV_per_atom": 0, "magnetic_order": "none"}, "notes_on_the_results": {"notes": ["Every transition is moved up by 0.77 eV, which makes the least direct gap 2.04 eV, as in HSE06. The band gap in HSE06 is 2.02 eV, and without phonons nothing is absorbed between the two.", "The transition across r²SCAN+rVV10's least direct gap, at Γ, is weak: its Kane energy 2|p|²/m is 0.02 eV, as a mean over polarisations (0.00 along a, 0.07 along b and 0.00 along c). The first transition at that point whose mean Kane energy is 1 eV or more lies 1.47 eV higher.", "Direct absorption that is under 1 per μm, but can still matter in a thick piece, begins at the least direct gap of 2.04 eV.", "Some polarisation reaches 1 per μm at 2.06 eV, but from 2.17 to 2.45 eV none does, and only at 2.65 eV do they all. By axis, it is first reached at 2.46 eV along a, 2.06 eV along b and 2.56 eV along c. In between, the strongest absorption falls back to 0.08 per μm, at 2.39 eV.", "Up to 9 eV, the mean ε₂, smoothed by 0.1 eV, has 5 peaks, of which the lowest in energy and the most prominent are 0.44 at 2.7 eV, 12 at 3.5 eV, 6.9 at 4.2 eV and 6.7 at 6.9 eV.", "Light of 589 nm lies above the direct gap, so the index there is the real part of a complex one, which we haven't tested and which can change fast with the wavelength. The mean index rises by 0.2285 from 656 to 486 nm, for an Abbe number of 6.7, which doesn't count, since the crystal absorbs at or near those wavelengths.", "Sunlight (AM1.5G) offers 14.2 mA/cm² above the band gap of 2.02 eV, of which a film 500 nm thick on a mirror, with no reflection at its front, absorbs 7.4. With only the radiative loss of a perfect absorber with that gap, a film's efficiency would be 11.6%.", "A weaker band lies below the main absorption, and the onset at 1 per μm may be either's.", "The remaining notes are on the crystal's structure and ground state.", "The crystal's relaxation began in space group C2/m with 10 atoms in the primitive cell, and ended within 0.03 Å of the higher symmetry of space group Immm."]}, "run_times": {"this_property": ["HSE06 single point with band energies (10 atoms, 4×4×4 k-mesh, bands at 1 k-point): 17 s on 16 vCPUs (AMD EPYC).", "r²SCAN+rVV10 single point with independent-particle optics (10 atoms, 4×4×4 k-mesh, 100 bands, k·p interpolation between the k-points): 47 s on 4 vCPUs (Intel Xeon).", "r²SCAN+rVV10 single point with independent-particle optics (10 atoms, 4×4×4 k-mesh, 1 k-point for the optics, 26 empty bands): 23 s on 4 vCPUs (Intel Xeon).", "Together these used 9.2 vCPU-minutes."]}}